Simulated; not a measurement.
{"formula": "Rh3Cu4", "space_group": "I4/mmm", "property": "magnetic moments under pressure", "method": {"name": "r²SCAN, from cells of slightly less and more volume with the shape and atoms relaxed, at 0 K", "program": "dft", "known_error": "In our tests of r²SCAN on three strongly magnetic metals, the net moment's fall with pressure was within 12% of the measured one in two of them, but three times too small in YFe₂, and in 29 crystals whose d ln m/d ln V was 1 or more, another meta-GGA found no magnetic order in half, and typically differed by a factor of two in the rest."}, "notes": ["The remaining notes are on the crystal's structure and ground state.", "r²SCAN can give a metal moments that are too large, or that the real one lacks, and can choose the wrong order."], "caution": "The crystal's structure or ground state is in some doubt; see the notes after the results.", "values": {"log_moment_slope_with_log_volume": 2.74, "hydrostatic_bulk_modulus_GPa": 198}, "structure": {"cell": {"a": 2.678, "c": 24.524}, "sites": [["Rh", "2a", 0, 0, 0], ["Rh", "4e", 0, 0, 0.2871], ["Cu", "4e", 0, 0, 0.1385], ["Cu", "4e", 0, 0, 0.4274]], "relaxed_in": "r²SCAN", "starting_structure": "a calculated one from the Alexandria database"}, "ground_state": {"method": "r²SCAN", "program": "dft", "energy_above_hull_meV_per_atom": 48, "magnetic_order": "antiferromagnetic", "kind_of_order_is_decided_in_this_method": false}, "notes_on_the_results": {"notes": ["With 2% less and more volume (steps of 0.02 in ln V), and the shape and atoms relaxed, in the same magnetic order, the pressure changes by +4.17 and −3.75 GPa, which is a bulk modulus of 198 GPa. Each 1% of volume changes a by 0.23% and c by 0.54%.", "The integral of the spin density's size, which is 0.11 μB per atom, changes by −5.61% when squeezed and by +5.35% when stretched, so d ln m/d ln V is 2.74.", "The remaining notes are on the crystal's structure and ground state.", "The magnetic order is undecided, since the lowest states are too close to rank with confidence.", "The ground state leaves out spin–orbit coupling, which is strong on Rh, and can change or remove the moments, and with them the order and any gap."]}, "run_times": {"this_property": ["r²SCAN relaxation in a fixed cell, 7 runs (14 atoms, 484 k-points, spin-polarised): from 18 s (3 steps) to 60 s (1 step) on 16 vCPUs, summing to 3.6 min."]}}